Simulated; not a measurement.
{"formula": "Ta3N5", "space_group": "Cmcm", "property": "point defect", "of": {"defect": "F on N's site", "site": ["N", "8f", 0, 0.047, 0.1188]}, "method": {"name": "r²SCAN supercell at one k-point, searched from several starting structures in PBEsol, corrected for its size, and set against HSE06's band edges, with the energies of the states that are stable or nearly so from a larger supercell of 160 atoms", "program": "VASP 6.6.1, with our DFT code for the band edges and the permittivity, and pydefect 0.10.1 for the correction", "known_error": "This sort of defect wasn't checked systematically, but donors' levels deeper than 0.1 eV were 0.4 eV from measured ones on average, and anion vacancies' 0.6 eV; formation energies were 0.5 eV off for Schottky and Frenkel pairs, nearly all in halides, and a like calculation of neutral oxygen vacancies was 0.8 eV off; those tests had no larger supercell."}, "notes": ["Only the nearest neighbours are listed, so longer bonds may be left out. An element's sites are numbered in the order in which the structure lists them.", "The remaining notes are on the crystal's structure and ground state.", "The gap in r²SCAN is typically 20 to 30% too narrow, by our tests."], "caution": "Some of these results are doubtful; see the notes after them.", "values": {"host_band_gap_eV": 2.24, "stable_charges": [2, 1, 0], "further_charges_may_be_stable": true, "transition_levels": [{"charges": "+2/+1", "above_valence_band_eV": 2.22, "below_conduction_band_eV": 0.01, "kind": "shallow donor"}, {"charges": "+1/0", "above_valence_band_eV": 2.23, "below_conduction_band_eV": 0.0, "kind": "shallow donor"}], "formation_energy_with_fermi_level_at_valence_band_top_eV": {"+2": -3.42, "+1": -1.2, "0": 1.04}, "formation_energy_with_fermi_level_in_mid_gap_eV": -1.18, "growth_for_these_energies": {"chemical_potentials_from_elements_at_0_K_eV": {"F": -3.82, "N": -1.02}, "in_equilibrium_with": ["solid TaF₅ from the Materials Project", "solid TaN from the Materials Project"]}}, "structure": {"cell": {"a": 3.873, "b": 10.26, "c": 10.296}, "sites": [["Ta", "4c", 0, 0.1968, 0.25], ["Ta", "8f", 0, 0.1334, 0.56], ["N", "4c", 0, 0.7631, 0.25], ["N", "8f", 0, 0.047, 0.1188], ["N", "8f", 0, 0.3079, 0.0741]], "relaxed_in": "r²SCAN", "starting_structure": "a measured one from the Crystallography Open Database"}, "ground_state": {"method": "r²SCAN", "program": "our DFT code", "energy_above_hull_meV_per_atom": 0, "magnetic_order": "none"}, "notes_on_the_results": {"notes": ["Charges from +2 to 0 were calculated, in a supercell of 80 atoms whose images lie 10.3 Å apart. There, at one mean-value k-point, away from Γ, VASP relaxed 36 defect structures with PBEsol, and then, with r²SCAN, the best at each charge that the defect held. A relaxation stops, often at its first step in the second functional, once it is predicted to gain under 4 meV more in the first or 8 meV in the second, and that gain is counted. One that runs out of steps may have up to 50 meV left. The size correction (after Kumagai and Oba) uses a static permittivity of 33 to 56 by axis. Each of three sites of N had its own search through the charges. The numbers here are for the site N2, on which the defect costs least in r²SCAN, to within 0.05 eV, at a charge of +2.", "Aligned by the mean electrostatic potential, HSE06's valence-band top lies 0.43 eV below r²SCAN's, and its conduction-band bottom 0.22 eV above r²SCAN's, whose gap is 1.58 eV with the supercell's settings. These values leave out spin–orbit coupling, which hardly changes the ground state's gap. Unless it is said below, a deep level stays put while those edges move, so its depth changes by that edge's shift.", "With r²SCAN, VASP also relaxed the states that are stable or nearly so in a larger supercell, of 160 atoms whose images lie 12.9 Å apart, and corrected them likewise. That changed their energies by −0.05 eV at +2. The results include those changes, while the structures and any other state's energy are the first cell's. Counting from the valence-band top, the first cell alone gave (+2/+1) shallow, about 0.014 eV from the conduction-band bottom by a hydrogen-like model; (+1/0) shallow, under 0.01 eV from the conduction-band bottom by a hydrogen-like model.", "The level (+2/+1) is shallow: no deeper state of its electron was found by a search that began in PBEsol, and a hydrogen-like model with a calculated band mass of 0.46 free-electron masses binds it by roughly 0.014 eV. The level (+1/0) is shallow: no deeper state of its electron was found by a search that began in PBEsol, and a hydrogen-like model with a calculated band mass of 0.46 free-electron masses binds it by under 0.01 eV.", "At a charge of +2, it has 3 Ta at 2.16 to 2.31 Å and 2 N at 2.56 to 2.60 Å, where N had 3 Ta at 1.95 to 2.05 Å and 2 N at 2.63 to 2.72 Å.", "By these energies the crystal can't form from N₂ at 1000 K and 1 bar (−1.03 eV for N), so the growth that needs the least of that gas is taken, whether or not it is the best.", "No run was made at a negative charge, since the search stops where PBEsol shows no level of the defect's own for more electrons, so such a state isn't ruled out.", "The levels on the other sites are only for information, and are from r²SCAN's energies in the first supercell, counted from HSE06's valence-band top. On N3 it costs 0.22 eV more in mid-gap, and has (+2/+1) shallow, about 0.014 eV from the conduction-band bottom by a hydrogen-like model; (+1/0) shallow, under 0.01 eV from the conduction-band bottom by a hydrogen-like model. On N1 it costs 0.43 eV more in mid-gap, and has (+2/+1) shallow, about 0.014 eV from the conduction-band bottom by a hydrogen-like model; (+1/0) shallow, under 0.01 eV from the conduction-band bottom by a hydrogen-like model.", "With the Fermi level less than 1.71 eV above the valence-band top its energy is below zero, so it would form until it had pushed the Fermi level back.", "The functionals r²SCAN, HSE06 and DD-RSH-CAM agree that this defect can turn positive (a donor level), and that it is stable at a charge of +2, +1 and 0. A level counts here however deep it is, and needn't dope the crystal. Further charges may be stable in each. Of the levels that can be compared, (+2/+1) differs most: r²SCAN, HSE06 and DD-RSH-CAM make it shallow by the same hydrogen-like model, and differ by 1% of the gap. These results aren't independent: each hybrid starts from r²SCAN's structures and spins and tries no other charge, and r²SCAN takes HSE06's band edges."]}, "run_times": {"this_property": ["Our DFT code, r²SCAN single point (16 atoms, 48 k-points): 7 s on 4 vCPUs (AMD EPYC).", "Our DFT code, HSE06 single point with band energies (16 atoms, 81 k-points, bands at 10 k-points): 2.4 min on 16 vCPUs (AMD EPYC).", "Our DFT code, r²SCAN single point with band energies (16 atoms, 96 k-points, bands at 4 k-points): 10 s on 4 vCPUs (AMD EPYC).", "Our DFT code, r²SCAN DFPT Γ-point phonons, permittivity and Born charges with their ground state (16 atoms, 80 k-points, further k-points of its own for the field's response): 58 s on 16 vCPUs (Intel Xeon).", "pydefect, finite-size charge corrections, 24 runs: 2 to 3 s each on 4 vCPUs, summing to 54 s.", "Its runs, timed or not, include those on the perfect crystal, and any on an element, but not those behind its hull of competing phases."]}}